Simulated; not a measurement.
{"formula": "GaZr2(PO4)3", "space_group": "R-3c", "property": "Seebeck coefficient against doping and temperature", "of": {"carriers": "holes"}, "method": {"name": "Boltzmann equation at a constant relaxation time, on HSE06's bands with spin–orbit coupling, as our own script fitted them to its levels and r²SCAN's", "program": "The DFT code and BoltzTraP2 26.3.1", "known_error": "In our only tests with gaps over 1 eV in r²SCAN, on three oxides and TiCoSb, whose gaps reach 2.2 eV, it fell short of all 14 measured coefficients, typically by a third."}, "notes": ["BoltzTraP2 interpolated the bands from 19 k-points that symmetry leaves distinct, and misses further points near the edges by about 5 meV.", "Each mass is that of one parabolic band with as many holes and the same conductivity or Seebeck coefficient.", "The values without an axis are for grains of all orientations side by side.", "While one sign of carrier conducts, the coefficient depends on how the relaxation time changes with energy, and not on its length. The second set of values has scattering in proportion to the density of states, which in doped crystals missed measurements by more, nearly always falling short, and sometimes had the wrong sign.", "The highest power factor is sought among the dopings of 10¹⁷ to 10²¹ per cm³ that give the coefficient the carriers' own sign, and leave the Fermi level within 0.5 eV of the gap.", "Doping only moves the Fermi level in the static crystal's bands, which is crude at 10²¹ per cm³. Phonon drag and polarons are left out, and whether the crystal can be so doped or so heated isn't calculated.", "The remaining notes are on the crystal's structure and ground state.", "The gap in r²SCAN is typically 20 to 30% too narrow, by our tests."], "caution": "Some of these results are doubtful; see the notes after them.", "values": {"net_doping_per_cm3": [1e+18, 1e+19, 1e+20, 1e+21], "seebeck_coefficient_microvolt_per_K": {"300 K": [732, 534, 335, 135], "600 K": [761, 563, 364, 158], "900 K": [768, 569, 370, 162]}, "seebeck_coefficient_with_scattering_by_density_of_states_microvolt_per_K": {"300 K": [709, 510, 313, 121], "600 K": [761, 563, 364, 163], "900 K": [774, 576, 377, 172]}, "seebeck_coefficient_by_axis_microvolt_per_K": {"a": {"300 K": [738, 540, 341, 137], "600 K": [761, 562, 363, 156], "900 K": [767, 569, 370, 162]}, "c": {"300 K": [730, 532, 333, 134], "600 K": [761, 563, 364, 158], "900 K": [768, 569, 370, 163]}}, "conductivity_over_relaxation_time_1e18_per_ohm_m_s": {"300 K": [0.0027, 0.027, 0.26, 2.1], "600 K": [0.0014, 0.014, 0.14, 1.2], "900 K": [0.00093, 0.0093, 0.092, 0.81]}, "conductivity_over_relaxation_time_by_axis_1e18_per_ohm_m_s": {"a": {"300 K": [0.001, 0.01, 0.1, 0.82], "600 K": [0.00053, 0.0053, 0.053, 0.45], "900 K": [0.00036, 0.0036, 0.036, 0.31]}, "c": {"300 K": [0.006, 0.06, 0.58, 4.6], "600 K": [0.0031, 0.03, 0.3, 2.6], "900 K": [0.0021, 0.021, 0.2, 1.8]}}, "fermi_level_below_the_valence_band_top_eV": {"300 K": [-0.18, -0.12, -0.06, 0.0], "600 K": [-0.41, -0.29, -0.17, -0.04], "900 K": [-0.64, -0.46, -0.28, -0.09]}, "conductivity_mass_in_electron_masses": {"300 K": [11, 11, 11, 14], "600 K": [21, 21, 21, 24], "900 K": [30, 30, 31, 35]}, "seebeck_mass_in_electron_masses": {"300 K": [6.3, 6.3, 6.2, 5.3], "600 K": [4.0, 4.0, 3.9, 3.3], "900 K": [2.8, 2.8, 2.7, 2.3]}, "highest_power_factor_over_relaxation_time_1e10_W_per_m_K2_s": {"300 K": 4.5, "600 K": 3.1, "900 K": 2.3}, "doping_at_that_power_factor_per_cm3": {"300 K": 5e+20, "600 K": 6e+20, "900 K": 6e+20}, "seebeck_coefficient_at_that_power_factor_microvolt_per_K": {"300 K": 199, "600 K": 204, "900 K": 206}, "gap_of_these_bands_eV": 5.72}, "structure": {"cell": {"a": 8.8, "c": 23.79}, "sites": [["Ga", "6b", 0, 0, 0], ["Zr", "12c", 0, 0, 0.1486], ["P", "18e", 0.2879, 0, 0.25], ["O", "36f", 0.0255, 0.1977, 0.906], ["O", "36f", 0.0357, 0.2077, 0.1981]], "relaxed_in": "r²SCAN", "starting_structure": "a calculated one from the Materials Project"}, "ground_state": {"method": "r²SCAN", "program": "dft", "energy_above_hull_meV_per_atom": 44, "magnetic_order": "none"}, "notes_on_the_results": {"notes": ["The holes are so heavy that they may hop rather than move in bands, which the calculation assumes.", "The bands are r²SCAN's, corrected by a fit to HSE06's own levels at 21 k-points. Near the edges the fit misses a point that is left out of it by about 8 meV, on average.", "The bands have a gap of 5.72 eV, against a gap of 4.83 eV in r²SCAN with spin–orbit coupling.", "Within 0.3 eV of their top, the valence bands have maxima at the zone-boundary point k = (0, 0.5, 1) (one valley), at Γ (one valley, 0.04 eV lower) and at the zone-boundary point k = (0, 0, 1.5) (one valley, 0.05 eV lower). Here k is in the reciprocal axes of the conventional cell. Valleys with a barrier of under 15 meV between them count as one."]}, "run_times": {"this_property": ["r²SCAN+SOC single point with band energies, 3 runs (36 atoms, 25 k-points): from 21 s (bands at 4 k-points) to 75 s (bands at 35 k-points) on 16 vCPUs (AMD EPYC), summing to 2.1 min.", "Gaussian-process model of a hybrid's correction to the bands, 3 runs: 1 s each on 4 vCPUs (AMD EPYC), summing to 3 s.", "HSE06+SOC single point with band energies, 3 runs (36 atoms, 2×2×2 k-mesh, light settings): from 2.1 min (bands at 5 k-points) to 2.6 min (bands at 6 k-points) on 32 vCPUs (AMD EPYC), summing to 6.9 min.", "BoltzTraP2, band interpolation and Boltzmann transport (36 atoms, 27 bands, 19 irreducible k-points): 5 s on 4 vCPUs (AMD EPYC).", "BoltzTraP2, band interpolation and search for valleys (36 atoms, 27 bands, 19 irreducible k-points): 2 s on 4 vCPUs (AMD EPYC).", "Together these used 4.3 vCPU-hours."]}}